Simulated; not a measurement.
{"formula": "CoPd6Ag", "space_group": "P4/mmm", "property": "magnetic moments under pressure", "method": {"name": "r²SCAN, from cells of slightly less and more volume with the shape and atoms relaxed, at 0 K", "program": "dft", "known_error": "In our tests of r²SCAN on three strongly magnetic metals, the net moment's fall with pressure was within 12% of the measured one in two of them, but three times too small in YFe₂, and in 29 crystals whose d ln m/d ln V was 1 or more, another meta-GGA found no magnetic order in half, and typically differed by a factor of two in the rest."}, "notes": ["The remaining notes are on the crystal's structure and ground state.", "r²SCAN puts the magnetic metals Cr, Fe and Co too low in energy beside many of their compounds, so one that has been made can seem unstable, most of all where that element is among its competing phases.", "r²SCAN can give a metal moments that are too large, or that the real one lacks, and can choose the wrong order."], "caution": "The crystal's structure or ground state is in some doubt; see the notes after the results.", "structure": {"cell": {"a": 3.903, "c": 7.815}, "sites": [["Co", "1a", 0, 0, 0], ["Pd", "1c", 0.5, 0.5, 0], ["Pd", "1d", 0.5, 0.5, 0.5], ["Pd", "4i", 0, 0.5, 0.2395], ["Ag", "1b", 0, 0, 0.5]], "relaxed_in": "r²SCAN", "starting_structure": "a calculated one from the Alexandria database"}, "values": {"log_moment_slope_with_log_volume": 0.53, "hydrostatic_bulk_modulus_GPa": 165}, "ground_state": {"method": "r²SCAN", "program": "dft", "energy_above_hull_meV_per_atom": 25, "magnetic_order": "antiferromagnetic", "kind_of_order_is_decided_in_this_method": false}, "notes_on_the_results": {"notes": ["With 2% less and more volume (steps of 0.02 in ln V), and the shape and atoms relaxed, in the same magnetic order, the pressure changes by +3.49 and −3.13 GPa, which is a bulk modulus of 165 GPa. Each 1% of volume changes a by 0.34% and c by 0.33%.", "The integral of the spin density's size, which is 0.48 μB per atom, changes by −1.04% when squeezed and by +1.09% when stretched, so d ln m/d ln V is 0.53.", "The remaining notes are on the crystal's structure and ground state.", "The magnetic order is undecided, since the lowest states are too close to rank with confidence."]}, "run_times": {"this_property": ["r²SCAN relaxation in a fixed cell, 5 runs (16 atoms, 392 k-points, spin-polarised): from 40 s (3 steps) to 60 s (1 step) on 16 vCPUs, summing to 4.1 min."]}}